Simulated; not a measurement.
{"formula": "YCu3Fe4O12", "space_group": "Im-3", "property": "electronic permittivity and Born charges", "method": {"name": "HSE06 perturbation theory, with the ions held, on the structure from r²SCAN+U (U = 2.5 eV on Fe), in its magnetic order", "program": "dft", "known_error": "In our tests of HSE06 on 15 magnetic insulators, beside four in which it gave no value or didn't finish, the electronic permittivity was typically 6% from the measured one, and no crystal's mean error was much over 10%, except in two compounds of Eu, whose values were 20 and 51% too high."}, "notes": ["The structure's stability wasn't tested in HSE06.", "The remaining notes are on the crystal's structure and ground state.", "The measured crystal that matches it was made under high pressure, and may be only metastable at normal pressure.", "r²SCAN binds monovalent Cu in oxides too weakly against divalent Cu and the metal, by about 0.1 eV for each Cu atom in our test against measurement. So it makes Cu₂O unstable against CuO and Cu, though the real one is stable.", "In our tests on oxides, the gap in r²SCAN with a U missed measured ones by 0.5 eV on average, and was about as often too wide as too narrow.", "r²SCAN+U can choose the wrong magnetic order, or give one to a crystal that really has none."], "caution": "Some of these results are doubtful; see the notes after them.", "values": {"electronic_permittivity": null, "refractive_index": null, "principal_refractive_indices": null, "birefringence": null, "reflectance_below_the_gap": null, "electronic_polarisability_Å3_per_formula_unit": null, "electronic_permittivity_tensor": null, "born_charges_e": null}, "structure": {"cell": {"a": 7.366}, "sites": [["Y", "2a", 0, 0, 0], ["Cu", "6b", 0, 0.5, 0.5], ["Fe", "8c", 0.25, 0.25, 0.25], ["O", "24g", 0, 0.1648, 0.3085]], "relaxed_in": "r²SCAN+U (U = 2.5 eV on Fe)", "starting_structure": "a measured one from the Crystallography Open Database"}, "ground_state": {"method": "r²SCAN+U", "program": "dft", "energy_above_hull_meV_per_atom": 24, "magnetic_order": "antiferromagnetic"}, "notes_on_the_results": {"notes": ["The numbers that follow are only as calculated, and are too unsure to count as results. The response to a field didn't converge with the k-points of our usual mesh, and a run on a finer one gave no result.", "Electronic permittivity ε∞, with the ions held: 7.75. Well below the gap and above the vibrations, the mean gives a refractive index of 2.784.", "Born charges in e, as means over directions: Y +4.26, Cu +2.26 (principal values +1.37, +1.76 and +3.64), Fe +4.49 (principal values +3.90, +4.79 and +4.79), O −2.42 (principal values −3.07, −2.99 and −1.19).", "Where the gap without exact exchange is narrow or closed, as it is here, HSE06's electronic permittivity can be far off."]}, "run_times": {"this_property": ["HSE06 single point (40 atoms, 3×3×3 k-mesh, spin-polarised): 80 s on 16 vCPUs (AMD EPYC).", "HSE06 DFPT permittivity and Born charges with their ground state (40 atoms, 3×3×3 k-mesh, spin-polarised): 28 min on 32 vCPUs (AMD EPYC).", "PBEsol+U single point (40 atoms, 3×3×3 k-mesh, spin-polarised): 16 s on 4 vCPUs (AMD EPYC).", "PBEsol+U single point (40 atoms, 5×5×5 k-mesh, spin-polarised): 12 s on 16 vCPUs (AMD EPYC).", "PBEsol+U single point with band energies, 2 runs (40 atoms, 5×5×5 k-mesh, spin-polarised): 18 s (bands at 12 k-points) and 27 s (bands at 32 k-points) on 16 vCPUs (AMD EPYC).", "HSE06 DFPT permittivity and Born charges with their ground state, unfinished (40 atoms, 5×5×5 k-mesh, spin-polarised): 11 h on 32 vCPUs (AMD EPYC).", "Together these used 354 vCPU-hours."]}}